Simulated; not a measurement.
{"formula": "TaNb2W2", "space_group": "Cmcm", "property": "Bader charges", "method": {"name": "r²SCAN, with Bader's analysis of the density", "program": "our DFT code", "known_error": "In our tests on over 100 crystals, our DFT code's and VASP's mean charges of an element differed by 0.01 e in the median, and by about 0.3 e at most, in perchlorates, where our DFT code's match a calculation with all the electrons."}, "notes": ["Sites are numbered by element in the order of the structure's list, and are given only where an element's atoms differ by 0.05 e or more.", "A Bader charge is not an oxidation state: in a salt it's usually smaller, and in an alloy it also counts how the atoms share the space.", "Our own script averages the atoms' charges, and gives any maximum of the density on a bond between two like atoms of a non-metal or metalloid to those atoms.", "Electrons between the atoms, as in an electride, count as an atom's unless the density has a maximum there.", "The values leave out spin–orbit coupling."], "values": {"mean_charges_e": {"Ta": 0.49, "Nb": 0.51, "W": -0.75}, "charges_of_unlike_sites_e": {"Nb1": 0.31, "Nb2": 0.71, "W1": -0.81, "W2": -0.69}, "mean_basin_volumes_Å3": {"Ta": 15.8, "Nb": 15.2, "W": 19.5}}, "structure": {"cell": {"a": 3.236, "b": 22.89, "c": 4.599}, "sites": [["Ta", "4c", 0, 0.1477, 0.25], ["Nb", "4c", 0, 0.7526, 0.25], ["Nb", "4c", 0, 0.9502, 0.25], ["W", "4c", 0, 0.3509, 0.25], ["W", "4c", 0, 0.5494, 0.25]], "relaxed_in": "r²SCAN", "starting_structure": "a calculated one from the Alexandria database"}, "ground_state": {"method": "r²SCAN", "program": "our DFT code", "energy_above_hull_meV_per_atom": 23, "magnetic_order": "none"}, "run_times": {"this_property": ["Our DFT code, r²SCAN single point with Bader charges (10 atoms, 540 k-points): 73 s on 4 vCPUs (AMD EPYC)."]}}